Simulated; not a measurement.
{"formula": "Ca(NH2)2", "space_group": "P2_1/c", "property": "infrared spectrum", "method": {"name": "r²SCAN, from the harmonic vibrations at Γ and the Born charges", "program": "dft", "known_error": "In our tests of r²SCAN on 200 measured infrared and Raman lines of 41 crystals, half of the frequencies were within 1.6% and nine in ten within 7%, soft ones worst, but no intensity was compared with a measurement."}, "notes": ["By symmetry, the optical modes are 21Ag + 21Bg, seen in Raman spectra alone; and 20Au + 19Bu, seen in infrared spectra alone.", "Only a few kinds of bond are examined in naming a mode's motion, so it may also stretch others.", "The lines are at their harmonic, transverse frequencies. Stability away from Γ wasn't calculated. Intensities are areas, averaged over directions and for a mole of the formula as it's written. A relative one has the largest as 100, and is null where symmetry forbids the line. Brackets give the direction of the field that is absorbed. Only the main shares of the kinetic energy are given.", "Harmonic stretches of bonds to H lie several per cent above the real ones.", "The remaining notes are on the crystal's structure and ground state.", "The gap in r²SCAN is typically 20 to 30% too narrow, by our tests."], "caution": "Some of these results are doubtful; see the notes after them.", "structure": {"cell": {"a": 6.344, "b": 7.196, "c": 6.263, "beta": 110.01}, "sites": [["Ca", "4e", 0.2501, 0.122, 0.0024], ["N", "4e", 0.0045, 0.643, 0.2778], ["N", "4e", 0.4729, 0.1144, 0.7512], ["H", "4e", 0.0396, 0.5922, 0.1415], ["H", "4e", 0.1266, 0.7407, 0.3429], ["H", "4e", 0.3909, 0.6838, 0.7603], ["H", "4e", 0.4279, 0.0275, 0.6139]], "relaxed_in": "r²SCAN", "starting_structure": "a calculated one from the Materials Project"}, "values": {"infrared_active_lines": 39, "strongest_line_cm-1": 259, "its_intensity_km_per_mol": 425, "total_intensity_km_per_mol": 1731, "highest_polar_longitudinal_frequency_cm-1": 3485, "lines": [{"frequency_cm-1": 58, "symmetry": "Au (∥ b)", "relative_intensity": 0, "raman_active": false, "kinetic_energy": "N 64%, H 36%", "motion": "shifts NH₂ groups"}, {"frequency_cm-1": 106, "symmetry": "Ag", "relative_intensity": null, "raman_active": true, "kinetic_energy": "N 65%, H 21%", "motion": "shifts NH₂ groups"}, {"frequency_cm-1": 129, "symmetry": "Bg", "relative_intensity": null, "raman_active": true, "kinetic_energy": "N 52%, Ca 29%, H 20%", "motion": "shifts NH₂ groups"}, {"frequency_cm-1": 131, "symmetry": "Au (∥ b)", "relative_intensity": 2, "raman_active": false, "kinetic_energy": "H 39%, N 32%, Ca 29%"}, {"frequency_cm-1": 134, "symmetry": "Ag", "relative_intensity": null, "raman_active": true, "kinetic_energy": "N 58%, Ca 28%", "motion": "shifts NH₂ groups"}, {"frequency_cm-1": 142, "symmetry": "Ag", "relative_intensity": null, "raman_active": true, "kinetic_energy": "Ca 65%, N 26%"}, {"frequency_cm-1": 143, "symmetry": "Bu (⊥ b)", "relative_intensity": 4, "raman_active": false, "kinetic_energy": "H 48%, N 36%, Ca 16%", "motion": "shifts NH₂ groups"}, {"frequency_cm-1": 144, "symmetry": "Au (∥ b)", "relative_intensity": 2, "raman_active": false, "kinetic_energy": "Ca 68%, N 18%"}, {"frequency_cm-1": 176, "symmetry": "Bg", "relative_intensity": null, "raman_active": true, "kinetic_energy": "Ca 63%, N 24%"}, {"frequency_cm-1": 180, "symmetry": "Ag", "relative_intensity": null, "raman_active": true, "kinetic_energy": "Ca 62%, N 26%"}, {"frequency_cm-1": 185, "symmetry": "Bu (⊥ b)", "relative_intensity": 2, "raman_active": false, "kinetic_energy": "N 55%, Ca 26%, H 20%", "motion": "shifts NH₂ groups"}, {"frequency_cm-1": 192, "symmetry": "Bg", "relative_intensity": null, "raman_active": true, "kinetic_energy": "N 63%, H 35%", "motion": "shifts NH₂ groups"}, {"frequency_cm-1": 194, "symmetry": "Au (∥ b)", "relative_intensity": 0, "raman_active": false, "kinetic_energy": "Ca 69%, N 19%"}, {"frequency_cm-1": 202, "symmetry": "Bu (⊥ b)", "relative_intensity": 0, "raman_active": false, "kinetic_energy": "Ca 63%, N 23%"}, {"frequency_cm-1": 203, "symmetry": "Bg", "relative_intensity": null, "raman_active": true, "kinetic_energy": "Ca 83%"}, {"frequency_cm-1": 204, "symmetry": "Ag", "relative_intensity": null, "raman_active": true, "kinetic_energy": "Ca 65%, N 26%"}, {"frequency_cm-1": 245, "symmetry": "Bg", "relative_intensity": null, "raman_active": true, "kinetic_energy": "Ca 87%"}, {"frequency_cm-1": 256, "symmetry": "Bu (⊥ b)", "relative_intensity": 95, "raman_active": false, "kinetic_energy": "H 51%, N 36%", "motion": "turns NH₂ groups"}, {"frequency_cm-1": 259, "symmetry": "Au (∥ b)", "relative_intensity": 100, "raman_active": false, "kinetic_energy": "H 47%, N 38%", "motion": "turns NH₂ groups"}, {"frequency_cm-1": 266, "symmetry": "Bg", "relative_intensity": null, "raman_active": true, "kinetic_energy": "N 74%, H 24%", "motion": "shifts NH₂ groups"}, {"frequency_cm-1": 274, "symmetry": "Bu (⊥ b)", "relative_intensity": 12, "raman_active": false, "kinetic_energy": "N 78%, H 17%", "motion": "shifts NH₂ groups"}, {"frequency_cm-1": 283, "symmetry": "Ag", "relative_intensity": null, "raman_active": true, "kinetic_energy": "N 65%, H 21%", "motion": "shifts NH₂ groups"}, {"frequency_cm-1": 285, "symmetry": "Au (∥ b)", "relative_intensity": 1, "raman_active": false, "kinetic_energy": "N 82%", "motion": "shifts NH₂ groups"}, {"frequency_cm-1": 287, "symmetry": "Au (∥ b)", "relative_intensity": 17, "raman_active": false, "kinetic_energy": "N 75%, H 15%", "motion": "shifts NH₂ groups"}, {"frequency_cm-1": 290, "symmetry": "Ag", "relative_intensity": null, "raman_active": true, "kinetic_energy": "N 87%", "motion": "shifts NH₂ groups"}, {"frequency_cm-1": 293, "symmetry": "Bu (⊥ b)", "relative_intensity": 16, "raman_active": false, "kinetic_energy": "N 75%", "motion": "shifts NH₂ groups"}, {"frequency_cm-1": 294, "symmetry": "Bg", "relative_intensity": null, "raman_active": true, "kinetic_energy": "N 82%", "motion": "shifts NH₂ groups"}, {"frequency_cm-1": 299, "symmetry": "Ag", "relative_intensity": null, "raman_active": true, "kinetic_energy": "N 85%", "motion": "shifts NH₂ groups"}, {"frequency_cm-1": 300, "symmetry": "Bg", "relative_intensity": null, "raman_active": true, "kinetic_energy": "H 49%, N 49%", "motion": "turns NH₂ groups"}, {"frequency_cm-1": 300, "symmetry": "Bu (⊥ b)", "relative_intensity": 66, "raman_active": false, "kinetic_energy": "N 50%, Ca 43%", "motion": "shifts NH₂ groups"}, {"frequency_cm-1": 300, "symmetry": "Au (∥ b)", "relative_intensity": 2, "raman_active": false, "kinetic_energy": "N 68%, H 23%", "motion": "shifts NH₂ groups"}, {"frequency_cm-1": 319, "symmetry": "Au (∥ b)", "relative_intensity": 1, "raman_active": false, "kinetic_energy": "N 63%, Ca 19%, H 18%", "motion": "shifts NH₂ groups"}, {"frequency_cm-1": 324, "symmetry": "Ag", "relative_intensity": null, "raman_active": true, "kinetic_energy": "N 50%, H 28%, Ca 22%"}, {"frequency_cm-1": 328, "symmetry": "Au (∥ b)", "relative_intensity": 0, "raman_active": false, "kinetic_energy": "N 50%, H 39%"}, {"frequency_cm-1": 333, "symmetry": "Bg", "relative_intensity": null, "raman_active": true, "kinetic_energy": "N 70%, H 19%", "motion": "shifts NH₂ groups"}, {"frequency_cm-1": 335, "symmetry": "Ag", "relative_intensity": null, "raman_active": true, "kinetic_energy": "H 54%, N 44%"}, {"frequency_cm-1": 349, "symmetry": "Ag", "relative_intensity": null, "raman_active": true, "kinetic_energy": "H 76%, N 22%", "motion": "turns NH₂ groups"}, {"frequency_cm-1": 362, "symmetry": "Bg", "relative_intensity": null, "raman_active": true, "kinetic_energy": "N 75%, H 24%", "motion": "shifts NH₂ groups"}, {"frequency_cm-1": 363, "symmetry": "Bu (⊥ b)", "relative_intensity": 0, "raman_active": false, "kinetic_energy": "N 78%, H 21%", "motion": "shifts NH₂ groups"}, {"frequency_cm-1": 404, "symmetry": "Bg", "relative_intensity": null, "raman_active": true, "kinetic_energy": "H 78%, N 21%", "motion": "turns NH₂ groups"}, {"frequency_cm-1": 412, "symmetry": "Bu (⊥ b)", "relative_intensity": 4, "raman_active": false, "kinetic_energy": "H 74%, N 25%", "motion": "turns NH₂ groups"}, {"frequency_cm-1": 439, "symmetry": "Bg", "relative_intensity": null, "raman_active": true, "kinetic_energy": "H 86%", "motion": "turns NH₂ groups"}, {"frequency_cm-1": 456, "symmetry": "Bu (⊥ b)", "relative_intensity": 0, "raman_active": false, "kinetic_energy": "H 90%", "motion": "turns NH₂ groups"}, {"frequency_cm-1": 491, "symmetry": "Ag", "relative_intensity": null, "raman_active": true, "kinetic_energy": "H 93%", "motion": "turns NH₂ groups"}, {"frequency_cm-1": 494, "symmetry": "Au (∥ b)", "relative_intensity": 0, "raman_active": false, "kinetic_energy": "H 93%", "motion": "turns NH₂ groups"}, {"frequency_cm-1": 500, "symmetry": "Bg", "relative_intensity": null, "raman_active": true, "kinetic_energy": "H 90%", "motion": "turns NH₂ groups"}, {"frequency_cm-1": 534, "symmetry": "Ag", "relative_intensity": null, "raman_active": true, "kinetic_energy": "H 94%", "motion": "turns NH₂ groups"}, {"frequency_cm-1": 565, "symmetry": "Bg", "relative_intensity": null, "raman_active": true, "kinetic_energy": "H 94%", "motion": "turns NH₂ groups"}, {"frequency_cm-1": 566, "symmetry": "Bu (⊥ b)", "relative_intensity": 0, "raman_active": false, "kinetic_energy": "H 95%", "motion": "turns NH₂ groups"}, {"frequency_cm-1": 570, "symmetry": "Ag", "relative_intensity": null, "raman_active": true, "kinetic_energy": "H 98%", "motion": "turns NH₂ groups"}, {"frequency_cm-1": 623, "symmetry": "Au (∥ b)", "relative_intensity": 22, "raman_active": false, "kinetic_energy": "H 90%", "motion": "turns NH₂ groups"}, {"frequency_cm-1": 628, "symmetry": "Bu (⊥ b)", "relative_intensity": 20, "raman_active": false, "kinetic_energy": "H 89%", "motion": "turns NH₂ groups"}, {"frequency_cm-1": 652, "symmetry": "Bu (⊥ b)", "relative_intensity": 4, "raman_active": false, "kinetic_energy": "H 92%", "motion": "turns NH₂ groups"}, {"frequency_cm-1": 658, "symmetry": "Au (∥ b)", "relative_intensity": 2, "raman_active": false, "kinetic_energy": "H 94%", "motion": "turns NH₂ groups"}, {"frequency_cm-1": 664, "symmetry": "Bg", "relative_intensity": null, "raman_active": true, "kinetic_energy": "H 93%", "motion": "turns NH₂ groups"}, {"frequency_cm-1": 679, "symmetry": "Ag", "relative_intensity": null, "raman_active": true, "kinetic_energy": "H 96%", "motion": "turns NH₂ groups"}, {"frequency_cm-1": 736, "symmetry": "Au (∥ b)", "relative_intensity": 0, "raman_active": false, "kinetic_energy": "H 100%", "motion": "turns NH₂ groups"}, {"frequency_cm-1": 1492, "symmetry": "Bu (⊥ b)", "relative_intensity": 21, "raman_active": false, "kinetic_energy": "H 91%", "motion": "bends NH₂ groups"}, {"frequency_cm-1": 1507, "symmetry": "Bu (⊥ b)", "relative_intensity": 2, "raman_active": false, "kinetic_energy": "H 92%", "motion": "bends NH₂ groups"}, {"frequency_cm-1": 1515, "symmetry": "Au (∥ b)", "relative_intensity": 1, "raman_active": false, "kinetic_energy": "H 92%", "motion": "bends NH₂ groups"}, {"frequency_cm-1": 1522, "symmetry": "Bg", "relative_intensity": null, "raman_active": true, "kinetic_energy": "H 92%", "motion": "bends NH₂ groups"}, {"frequency_cm-1": 1526, "symmetry": "Ag", "relative_intensity": null, "raman_active": true, "kinetic_energy": "H 92%", "motion": "bends NH₂ groups"}, {"frequency_cm-1": 1542, "symmetry": "Ag", "relative_intensity": null, "raman_active": true, "kinetic_energy": "H 92%", "motion": "bends NH₂ groups"}, {"frequency_cm-1": 1543, "symmetry": "Bg", "relative_intensity": null, "raman_active": true, "kinetic_energy": "H 92%", "motion": "bends NH₂ groups"}, {"frequency_cm-1": 1573, "symmetry": "Au (∥ b)", "relative_intensity": 0, "raman_active": false, "kinetic_energy": "H 92%", "motion": "bends NH₂ groups"}, {"frequency_cm-1": 3396, "symmetry": "Bu (⊥ b)", "relative_intensity": 1, "raman_active": false, "kinetic_energy": "H 96%", "motion": "stretches N–H symmetrically"}, {"frequency_cm-1": 3397, "symmetry": "Au (∥ b)", "relative_intensity": 0, "raman_active": false, "kinetic_energy": "H 96%", "motion": "stretches N–H symmetrically"}, {"frequency_cm-1": 3397, "symmetry": "Ag", "relative_intensity": null, "raman_active": true, "kinetic_energy": "H 96%", "motion": "stretches N–H symmetrically"}, {"frequency_cm-1": 3398, "symmetry": "Bg", "relative_intensity": null, "raman_active": true, "kinetic_energy": "H 96%", "motion": "stretches N–H symmetrically"}, {"frequency_cm-1": 3399, "symmetry": "Bg", "relative_intensity": null, "raman_active": true, "kinetic_energy": "H 96%", "motion": "stretches N–H symmetrically"}, {"frequency_cm-1": 3400, "symmetry": "Au (∥ b)", "relative_intensity": 0, "raman_active": false, "kinetic_energy": "H 96%", "motion": "stretches N–H symmetrically"}, {"frequency_cm-1": 3400, "symmetry": "Bu (⊥ b)", "relative_intensity": 4, "raman_active": false, "kinetic_energy": "H 96%", "motion": "stretches N–H symmetrically"}, {"frequency_cm-1": 3400, "symmetry": "Ag", "relative_intensity": null, "raman_active": true, "kinetic_energy": "H 96%", "motion": "stretches N–H symmetrically"}, {"frequency_cm-1": 3479, "symmetry": "Bu (⊥ b)", "relative_intensity": 0, "raman_active": false, "kinetic_energy": "H 92%", "motion": "stretches N–H antisymmetrically"}, {"frequency_cm-1": 3480, "symmetry": "Au (∥ b)", "relative_intensity": 0, "raman_active": false, "kinetic_energy": "H 92%", "motion": "stretches N–H antisymmetrically"}, {"frequency_cm-1": 3480, "symmetry": "Ag", "relative_intensity": null, "raman_active": true, "kinetic_energy": "H 92%", "motion": "stretches N–H antisymmetrically"}, {"frequency_cm-1": 3483, "symmetry": "Bu (⊥ b)", "relative_intensity": 0, "raman_active": false, "kinetic_energy": "H 92%", "motion": "stretches N–H antisymmetrically"}, {"frequency_cm-1": 3485, "symmetry": "Au (∥ b)", "relative_intensity": 0, "raman_active": false, "kinetic_energy": "H 92%", "motion": "stretches N–H antisymmetrically"}, {"frequency_cm-1": 3486, "symmetry": "Bg", "relative_intensity": null, "raman_active": true, "kinetic_energy": "H 92%", "motion": "stretches N–H antisymmetrically"}, {"frequency_cm-1": 3486, "symmetry": "Ag", "relative_intensity": null, "raman_active": true, "kinetic_energy": "H 92%", "motion": "stretches N–H antisymmetrically"}, {"frequency_cm-1": 3488, "symmetry": "Bg", "relative_intensity": null, "raman_active": true, "kinetic_energy": "H 92%", "motion": "stretches N–H antisymmetrically"}]}, "ground_state": {"method": "r²SCAN", "program": "dft", "energy_above_hull_meV_per_atom": 0, "magnetic_order": "none"}, "notes_on_the_results": {"notes": ["The second strongest line, at 256 cm⁻¹, is 95% as strong as the strongest, so a small error could make them change places.", "The Born charges, as means over directions and each element's atoms, are 2.15 for Ca, −1.31 for N and 0.12 for H. A line's dipole needn't follow from the mean Born charges, since their principal values run from −1.87 to −0.87 for N and from −0.20 to 0.34 for H.", "The lowest vibration at Γ, at 58 cm⁻¹, is too near zero to tell whether the crystal would distort."]}, "run_times": {"this_property": ["r²SCAN DFPT Γ-point phonons, permittivity and Born charges with their ground state (28 atoms, 40 k-points, further k-points of its own for the field's response): 39 s on 16 vCPUs (AMD EPYC)."]}}